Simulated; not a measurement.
{"formula": "Mg2InN", "space_group": "R-3m", "property": "plasma frequency and Fermi velocity", "method": {"name": "r²SCAN", "program": "The DFT code and BoltzTraP2 26.3.1", "known_error": "In our tests on 28 metals, its plasma frequencies missed the measured ones by 13% in the median and were mostly too high, most of all in the magnets Fe and FeSn, at 1.7 and 2.6 times the measured."}, "notes": ["BoltzTraP2 interpolated the bands from 7365 irreducible k-points. The sums over the Fermi surface are at 300 K, without spin–orbit coupling. The plasma frequency is Drude's, unscreened. All electrons are taken to have one mean free path λ, which isn't calculated. Correlations that make electrons heavier are left out."], "caution": "Some of these results are doubtful; see the notes after them.", "structure": {"cell": {"a": 3.216, "c": 22.717}, "sites": [["Mg", "6c", 0, 0, 0.2117], ["In", "3a", 0, 0, 0], ["N", "3b", 0, 0, 0.5]], "relaxed_in": "r²SCAN", "starting_structure": "a calculated one from the Alexandria database"}, "values": {"plasma_frequency_eV": 5.1, "rms_fermi_velocity_1e5_m_per_s": 8.91, "resistivity_times_mean_free_path_1e-16_ohm_m2": 19.5, "lowest_plasma_frequency_eV": 1.99, "highest_plasma_frequency_eV": 6.08, "resistivity_times_mean_free_path_along_best_axis_1e-16_ohm_m2": 14.3, "resistivity_times_mean_free_path_along_worst_axis_1e-16_ohm_m2": 71.3}, "ground_state": {"method": "r²SCAN", "program": "dft", "energy_above_hull_meV_per_atom": 46, "magnetic_order": "none"}, "notes_on_the_results": {"notes": ["The plasma frequency is 6.08 eV in the ab plane and 1.99 along c, with a root mean square of 5.10.", "The resistivity times λ is 14.3 × 10⁻¹⁶ Ω m² in the ab plane and 71.3 along c, with a harmonic mean of 19.5.", "These figures aren't quite converged: between the two densest k-meshes that were used, the lowest, the middle and the highest plasma frequency differ by 0.11, 0.14 and 0.14 eV, and their root mean square by 2%."]}, "run_times": {"this_property": ["r²SCAN single point with band energies, 7 runs (4 atoms, 722 k-points): from 7 s (bands at 112 k-points) to 15 s (bands at 776 k-points) on 4 vCPUs (AMD EPYC), summing to 67 s.", "r²SCAN single point with band energies, 3 runs (4 atoms, 722 k-points): from 12 s (bands at 2,317 k-points) to 13 s (bands at 3,682 k-points) on 16 vCPUs (AMD EPYC), summing to 37 s.", "BoltzTraP2, band interpolation and Boltzmann transport, 4 runs (4 atoms, 2 bands): from 7 s (319 irreducible k-points) to 30 s (2,317 irreducible k-points) on 4 vCPUs, summing to 53 s.", "BoltzTraP2, band interpolation and Boltzmann transport (4 atoms, 2 bands, 7,365 irreducible k-points): 3.1 min on 32 vCPUs (Intel Xeon).", "Together these used 2.0 vCPU-hours."]}}